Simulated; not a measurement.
{"material": "Bi on InAlP₂(001)", "family": "semiconductors under one contact", "design": {"semiconductor": "InAlP2", "face": "(001)", "contact": "Bi"}, "name": "Bi on InAlP₂(001)", "semiconductor": "InAlP2", "semiconductor_face": "(001)", "contact": "Bi", "contact_structure": "arsenic type", "contact_space_group": "R-3m", "spin": "none, so any magnetic order is left out", "terminating_element": null, "segregated_element": null, "method": "Periodic cells of alternating semiconductor and contact, each with two interfaces and its own orientation of the contact, which takes the strain. The learned potential PET-MAD chose each cell's endings and arrangement. Our DFT code then relaxed all but the semiconductor's middle in r²SCAN (PAW, 480 eV). A barrier joins r²SCAN's Fermi level to the bulk's HSE06 band edges through the electrostatic potential in that middle, with spin–orbit coupling in the valence edge. It and the interface energy are means of the cell's two interfaces. The interface energy is against the bulk semiconductor and the strained contact, whose strain energy is the learned potential's, at the chemical potentials given, which are in the middle of any range that is left free, and against the pure element for any added atoms. That with no reservoir has each cell at the potentials that favour it least, of those that the two crystals allow with the difference between the two mixed elements held as given. A relaxation has settled once its forces are under 0.12 eV/Å and the next step promises under 0.03 eV, or once they are under 0.35 eV/Å and two steps have gained under 0.03 eV.", "check_against_measurements": {"summary": "The calculated electron barriers were compared with 84 published values, for cleanly laid metals and a few silicides on 16 semiconductors, and their difference between two semiconductors under one contact was 0.42 eV off (root mean square), or 0.38 eV without two partly finished cases. Diamond, SiC, GaN and ZnO were then set aside, as their barriers had been 0.6 to 1.2 eV off in separate checks of changing the contact, and on the other eleven it was 0.30 eV off, against 0.58 eV for predicting none, with barriers that were 0.16 eV too low on average, and nearly 0.4 eV on ZnS, ZnTe and CdTe. The difference between two contacts on one III–V crystal was worse than predicting none, and so was that between two nitrides or other such compounds on Si or Ge. On Ge, counting a later comparison, six of the seven contacts that were calculated under 0.35 eV measure 0.49 to 0.60. The ordered alloys, InAs, GaSb, AlSb, AlP, BP, BAs, BeTe, CdSe, the polar faces of CdS, compound contacts on any of these but Si and Ge, hole barriers, interface energies and the effect of changing the face are unchecked.", "properties": {"electron barrier": {"bar": "missed, with an error in a change of 0.42 eV, against a bar of 0.40 and 1.50 for predicting no change, once two partly finished cases are counted", "least_change_taken_as_resolved": "0.45 eV"}}, "failed": {"a barrier's change between two contacts on one III–V crystal": "an error in a change of 0.22 eV, against a bar of 0.40 and 0.17 for predicting no change", "a barrier's change between two nitrides or other such compounds on Si or Ge": "an error in a change of 0.36 eV, against a bar of 0.40 and 0.26 for predicting no change"}}, "notes": ["every interface is clean and at 0 K; the search lets the outer 3 to 4 Å of each crystal mix, which for a reactive metal can take up most or all of the contact, as that may be only 11 Å thick", "the search is short and can miss the lowest arrangement, and the barriers have no image lowering or band bending", "the k-mesh is shifted to leave out the zone's centre, so states at a band's very edge aren't sampled; a negative barrier means that the Fermi level lies in the band, and its size is rough", "VASP supplied the band edges' small steps from the k-mesh to the true extrema, and the spin–orbit shift", "the two mixed elements' chemical potentials differ as the energies of formation of InP and AlP do, or as nearly as the contact allows", "InAlP₂ is an ordered crystal, which stands for the alloy with equal parts"], "caution": "Some of these results are doubtful; see the notes after them.", "electron_barrier_eV": 1.16, "hole_barrier_eV": 1.07, "hse06_band_gap_eV": 2.23, "interface_energy_J_per_m2": 0.59, "interface_energy_with_no_reservoir_J_per_m2": 0.75, "values_are": "means over the cells", "cells_without_a_result": 0, "barrier_standard_error_eV": 0.07, "barrier_standard_error_is": "from the 0.14 eV by which such a contact's cells usually scatter", "chemical_potentials_against_the_elements_eV": {"In": -0.36, "Al": -1.1, "P": -0.36, "Bi": 0.0}, "cells": [{"contact_face": "(0001)", "contact_strains_percent": [6.2, 2.2], "area_angstrom2": 96.6, "formula": "Al24Bi33In30P48", "electron_barrier_eV": 1.26, "hole_barrier_eV": 0.97, "interface_energy_J_per_m2": 0.47, "k_mesh": [4, 2, 1], "largest_force_eV_per_angstrom": 0.057, "relaxation_settled": true, "thickest_mixed_layer_angstrom": 0.0, "contact_atoms": 33, "contact_atoms_over_3.6_angstrom_from_the_semiconductors": 21, "structure_from_the_learned_potential": {"lattice_angstrom": [[-8.024, 0.0, 0.0], [-4.012, -12.035, 0.0], [1.862, 4.753, 38.565]], "species": ["Bi", "Bi", "Bi", "Bi", "Bi", "Bi", "In", "In", "In", "In", "In", "In", "P", "P", "P", "P", "P", "P", "Al", "Al", "Al", "Al", "Al", "Al", "P", "P", "P", "P", "P", "P", "In", "In", "In", "In", "In", "In", "P", "P", "P", "P", "P", "P", "Al", "Al", "Al", "Al", "Al", "Al", "P", "P", "P", "P", "P", "P", "In", "In", "In", "In", "In", "In", "P", "P", "P", "P", "P", "P", "Al", "Al", "Al", "Al", "Al", "Al", "P", "P", "P", "P", "P", "P", "In", "In", "In", "In", "In", "In", "P", "P", "P", "P", "P", "P", "Al", "Al", "Al", "Al", "Al", "Al", "P", "P", "P", "P", "P", "P", "In", "In", "In", "In", "In", "In", "Bi", "Bi", "Bi", "Bi", "Bi", "Bi", "Bi", "Bi", "Bi", "Bi", "Bi", "Bi", "Bi", "Bi", "Bi", "Bi", "Bi", "Bi", "Bi", "Bi", "Bi", "Bi", "Bi", "Bi", "Bi", "Bi", "Bi"], "cartesian_positions_angstrom": [[-1.511, 0.006, -12.024], [-5.518, -7.908, -12.014], [-1.54, -4.123, -12.026], [-6.495, -4.015, -11.997], [-10.482, -8.025, -11.972], [-10.497, -12.034, -11.972], [-1.93, -2.035, -9.922], [-5.931, -9.988, -9.917], [-6.099, -2.014, -9.84], [-10.103, -10.033, -9.83], [-6.008, -5.967, -9.824], [-10.021, -6.058, -9.821], [-3.997, -2.001, -8.387], [-8.0, -10.022, -8.384], [-4.002, -5.974, -8.263], [-8.013, -6.045, -8.265], [-8.049, -2.009, -8.226], [-4.032, -10.014, -8.22], [-4.003, 0.006, -7.062], [-8.015, -8.052, -7.003], [-4.004, -3.968, -7.002], [-8.024, -4.022, -6.972], [-4.011, -7.997, -6.97], [-4.022, -12.03, -6.957], [-10.016, -8.027, -5.693], [-2.01, -4.009, -5.686], [-6.021, -8.025, -5.686], [-6.006, -4.007, -5.693], [-10.004, -12.036, -5.711], [-6.044, -12.036, -5.695], [-10.03, -10.03, -4.14], [-2.006, -6.018, -4.14], [-6.018, -10.03, -4.14], [-6.018, -6.018, -4.14], [-6.018, -2.006, -4.14], [-2.006, -2.006, -4.14], [-8.024, -10.03, -2.588], [-8.024, -6.018, -2.588], [-4.012, -10.03, -2.588], [-4.012, -6.018, -2.588], [-4.012, -2.006, -2.588], [-8.024, -2.006, -2.588], [-8.024, -8.024, -1.294], [-8.024, -4.012, -1.294], [-4.012, -8.024, -1.294], [-4.012, -4.012, -1.294], [-8.024, -12.035, -1.294], [0.0, 0.0, -1.294], [-10.03, -8.024, 0.0], [-2.006, -4.012, 0.0], [-6.018, -8.024, 0.0], [-6.018, -4.012, 0.0], [-10.03, -12.035, 0.0], [-6.018, -12.035, 0.0], [-10.03, -10.03, 1.552], [-2.006, -6.018, 1.552], [-6.018, -10.03, 1.552], [-6.018, -6.018, 1.552], [-6.018, -2.006, 1.552], [-2.006, -2.006, 1.552], [-8.024, -10.03, 3.104], [-8.024, -6.018, 3.104], [-4.012, -10.03, 3.104], [-4.012, -6.018, 3.104], [-4.012, -2.006, 3.104], [-8.024, -2.006, 3.104], [-8.024, -8.024, 4.398], [-8.024, -4.012, 4.398], [-4.012, -8.024, 4.398], [-4.012, -4.012, 4.398], [-8.024, -12.035, 4.398], [0.0, 0.0, 4.398], [-10.03, -8.043, 5.69], [-2.006, -3.997, 5.694], [-6.018, -8.052, 5.693], [-6.018, -4.005, 5.69], [-10.031, -12.042, 5.691], [-6.016, -12.042, 5.695], [-6.023, -6.028, 7.217], [-2.011, -6.02, 7.218], [-10.036, -10.045, 7.258], [-6.024, -2.002, 7.258], [-6.019, -10.051, 7.27], [-2.007, -1.996, 7.27], [-8.028, -6.034, 8.754], [-4.017, -6.024, 8.754], [-8.033, -10.065, 8.821], [-4.021, -1.993, 8.822], [-4.009, -10.048, 8.83], [-8.02, -2.008, 8.829], [-4.02, -4.032, 10.066], [-8.031, -8.027, 10.065], [-4.008, -8.004, 10.082], [-8.018, -4.053, 10.08], [-7.998, -0.01, 10.154], [-4.029, -0.011, 10.167], [-2.015, -4.064, 11.339], [-6.03, -8.006, 11.342], [-10.023, -8.017, 11.36], [-6.012, -4.052, 11.361], [-1.993, -0.016, 11.451], [-6.021, -0.017, 11.524], [-2.01, -2.087, 12.926], [-6.017, -9.986, 12.932], [-10.072, -9.958, 13.007], [-2.021, -6.035, 12.966], [-6.043, -6.035, 12.968], [-6.064, -2.114, 13.01], [-7.974, -9.417, 15.035], [-3.963, -2.668, 15.027], [-4.034, -6.5, 15.107], [-8.052, -5.558, 15.112], [-4.07, -9.542, 15.154], [-8.09, -2.516, 15.153], [-4.637, -0.028, 16.312], [-6.359, -7.222, 18.218], [-2.363, -4.84, 18.225], [-6.336, -2.392, 18.353], [-6.401, -12.066, 18.434], [-10.355, -9.66, 18.343], [-11.464, -12.044, 19.948], [-7.627, -9.562, 19.85], [-3.687, -7.182, 19.782], [-7.698, -4.876, 19.776], [-3.624, -2.503, 19.871], [-5.012, -9.647, 22.247], [-8.953, -7.236, 22.159], [-5.008, -4.84, 22.234], [-0.962, -2.413, 22.243], [-9.05, -12.08, 22.247], [-6.291, -2.451, 23.818], [-6.225, -12.049, 23.813], [-10.286, -9.612, 23.705], [-6.313, -7.24, 23.786], [-2.273, -4.859, 23.686]]}, "structure_relaxed_in_r2scan": {"lattice_angstrom": [[-8.024, 0.0, 0.0], [-4.012, -12.035, 0.0], [1.855, 4.739, 38.563]], "species": ["Bi", "Bi", "Bi", "Bi", "Bi", "Bi", "In", "In", "In", "In", "In", "In", "P", "P", "P", "P", "P", "P", "Al", "Al", "Al", "Al", "Al", "Al", "P", "P", "P", "P", "P", "P", "In", "In", "In", "In", "In", "In", "P", "P", "P", "P", "P", "P", "Al", "Al", "Al", "Al", "Al", "Al", "P", "P", "P", "P", "P", "P", "In", "In", "In", "In", "In", "In", "P", "P", "P", "P", "P", "P", "Al", "Al", "Al", "Al", "Al", "Al", "P", "P", "P", "P", "P", "P", "In", "In", "In", "In", "In", "In", "P", "P", "P", "P", "P", "P", "Al", "Al", "Al", "Al", "Al", "Al", "P", "P", "P", "P", "P", "P", "In", "In", "In", "In", "In", "In", "Bi", "Bi", "Bi", "Bi", "Bi", "Bi", "Bi", "Bi", "Bi", "Bi", "Bi", "Bi", "Bi", "Bi", "Bi", "Bi", "Bi", "Bi", "Bi", "Bi", "Bi", "Bi", "Bi", "Bi", "Bi", "Bi", "Bi"], "cartesian_positions_angstrom": [[-1.503, -0.01, -12.039], [-5.5, -7.922, -12.022], [-1.562, -4.126, -11.994], [-6.533, -4.038, -11.999], [-10.463, -8.003, -11.979], [-10.503, -12.007, -11.971], [-1.939, -2.028, -9.91], [-5.932, -9.996, -9.925], [-6.108, -2.013, -9.856], [-10.098, -10.014, -9.82], [-5.999, -5.987, -9.83], [-10.013, -6.07, -9.803], [-4.008, -2.003, -8.399], [-7.993, -10.029, -8.392], [-4.003, -5.977, -8.268], [-8.002, -6.053, -8.27], [-8.05, -2.015, -8.236], [-4.035, -10.016, -8.231], [-4.006, -0.0, -7.058], [-8.011, -8.06, -7.001], [-4.006, -3.968, -7.003], [-8.024, -4.029, -6.974], [-4.012, -8.001, -6.971], [-4.021, -12.036, -6.961], [-10.017, -8.027, -5.696], [-2.011, -4.009, -5.69], [-6.02, -8.025, -5.686], [-6.008, -4.007, -5.694], [-10.009, -12.035, -5.71], [-6.042, -12.036, -5.697], [-10.03, -10.03, -4.14], [-2.006, -6.018, -4.14], [-6.018, -10.03, -4.14], [-6.018, -6.018, -4.14], [-6.018, -2.006, -4.14], [-2.006, -2.006, -4.14], [-8.024, -10.03, -2.588], [-8.024, -6.018, -2.588], [-4.012, -10.03, -2.588], [-4.012, -6.018, -2.588], [-4.012, -2.006, -2.588], [-8.024, -2.006, -2.588], [-8.024, -8.024, -1.294], [-8.024, -4.012, -1.294], [-4.012, -8.024, -1.294], [-4.012, -4.012, -1.294], [-8.024, -12.035, -1.294], [0.0, 0.0, -1.294], [-10.03, -8.024, 0.0], [-2.006, -4.012, 0.0], [-6.018, -8.024, 0.0], [-6.018, -4.012, 0.0], [-10.03, -12.035, 0.0], [-6.018, -12.035, 0.0], [-10.03, -10.03, 1.552], [-2.006, -6.018, 1.552], [-6.018, -10.03, 1.552], [-6.018, -6.018, 1.552], [-6.018, -2.006, 1.552], [-2.006, -2.006, 1.552], [-8.024, -10.03, 3.104], [-8.024, -6.018, 3.104], [-4.012, -10.03, 3.104], [-4.012, -6.018, 3.104], [-4.012, -2.006, 3.104], [-8.024, -2.006, 3.104], [-8.024, -8.024, 4.398], [-8.024, -4.012, 4.398], [-4.012, -8.024, 4.398], [-4.012, -4.012, 4.398], [-8.024, -12.035, 4.398], [0.0, 0.0, 4.398], [-10.03, -8.038, 5.698], [-2.007, -3.996, 5.701], [-6.019, -8.046, 5.7], [-6.019, -4.005, 5.699], [-10.032, -12.038, 5.698], [-6.017, -12.038, 5.701], [-6.023, -6.026, 7.226], [-2.012, -6.018, 7.226], [-10.037, -10.043, 7.262], [-6.025, -2.0, 7.262], [-6.02, -10.049, 7.272], [-2.009, -1.994, 7.273], [-8.03, -6.032, 8.768], [-4.018, -6.019, 8.768], [-8.034, -10.062, 8.826], [-4.024, -1.987, 8.826], [-4.012, -10.047, 8.833], [-8.024, -2.002, 8.833], [-4.023, -4.023, 10.072], [-8.034, -8.028, 10.074], [-4.015, -8.006, 10.086], [-8.026, -4.045, 10.083], [-8.011, -0.007, 10.164], [-4.04, -0.008, 10.176], [-2.022, -4.047, 11.356], [-6.033, -8.004, 11.361], [-10.029, -8.016, 11.377], [-6.018, -4.041, 11.372], [-2.006, -0.011, 11.475], [-6.036, -0.006, 11.546], [-2.014, -2.074, 12.954], [-6.036, -9.984, 12.951], [-10.096, -9.95, 13.036], [-2.016, -6.026, 12.961], [-6.029, -6.024, 12.968], [-6.082, -2.104, 13.022], [-7.979, -9.374, 15.036], [-3.981, -2.667, 15.026], [-4.018, -6.485, 15.133], [-8.042, -5.55, 15.13], [-4.101, -9.511, 15.182], [-8.098, -2.533, 15.171], [-4.548, -0.005, 16.318], [-6.334, -7.222, 18.181], [-2.33, -4.837, 18.201], [-6.325, -2.458, 18.299], [-6.37, -12.051, 18.459], [-10.345, -9.623, 18.303], [-11.456, -12.064, 19.881], [-7.63, -9.529, 19.842], [-3.669, -7.176, 19.773], [-7.682, -4.886, 19.777], [-3.631, -2.503, 19.857], [-5.018, -9.65, 22.203], [-8.944, -7.246, 22.148], [-4.995, -4.85, 22.205], [-0.958, -2.419, 22.223], [-9.02, -12.082, 22.228], [-6.284, -2.437, 23.785], [-6.253, -12.061, 23.766], [-10.304, -9.592, 23.693], [-6.286, -7.244, 23.767], [-2.275, -4.869, 23.702]]}}, {"contact_face": "(10-11)", "contact_strains_percent": [3.6, -5.2], "area_angstrom2": 96.6, "formula": "Al24Bi38In28P48", "electron_barrier_eV": 0.97, "hole_barrier_eV": 1.26, "interface_energy_J_per_m2": 0.62, "rough_electron_barriers_at_the_semiconductors_upper_and_lower_faces_from_the_field_in_its_middle_eV": [1.09, 0.85], "k_mesh": [4, 2, 1], "largest_force_eV_per_angstrom": 0.089, "relaxation_settled": true, "thickest_mixed_layer_angstrom": 0.2, "contact_atoms": 38, "contact_atoms_over_3.6_angstrom_from_the_semiconductors": 25, "structure_from_the_learned_potential": {"lattice_angstrom": [[-8.024, 0.0, 0.0], [-4.012, -12.035, 0.0], [-1.77, 1.141, 39.613]], "species": ["Bi", "Bi", "Bi", "Bi", "Bi", "Bi", "Bi", "In", "Bi", "Bi", "In", "In", "In", "P", "P", "P", "P", "P", "P", "Al", "Al", "Al", "Al", "Al", "Al", "P", "P", "P", "P", "P", "P", "In", "In", "In", "In", "In", "In", "P", "P", "P", "P", "P", "P", "Al", "Al", "Al", "Al", "Al", "Al", "P", "P", "P", "P", "P", "P", "In", "In", "In", "In", "In", "In", "P", "P", "P", "P", "P", "P", "Al", "Al", "Al", "Al", "Al", "Al", "P", "P", "P", "P", "P", "P", "In", "In", "In", "In", "In", "In", "P", "P", "P", "P", "P", "P", "Al", "Al", "Al", "Al", "Al", "Al", "P", "P", "P", "P", "P", "P", "In", "In", "In", "In", "In", "In", "Bi", "Bi", "Bi", "Bi", "Bi", "Bi", "Bi", "Bi", "Bi", "Bi", "Bi", "Bi", "Bi", "Bi", "Bi", "Bi", "Bi", "Bi", "Bi", "Bi", "Bi", "Bi", "Bi", "Bi", "Bi", "Bi", "Bi", "Bi", "Bi"], "cartesian_positions_angstrom": [[-3.81, -0.66, -12.779], [-7.721, -7.632, -12.808], [-6.109, -10.193, -12.724], [-10.588, -8.073, -12.046], [-6.641, 0.01, -12.043], [-1.499, -3.793, -11.866], [-6.472, -4.126, -11.87], [-2.019, -6.013, -10.009], [-6.02, -6.502, -9.92], [-1.877, -1.466, -9.91], [-10.056, -10.043, -9.933], [-6.072, -1.977, -9.932], [-5.991, -9.885, -9.834], [-4.009, -1.988, -8.359], [-8.055, -10.034, -8.344], [-8.078, -6.075, -8.297], [-3.963, -5.996, -8.286], [-3.983, -10.011, -8.278], [-7.963, -1.983, -8.19], [-4.003, -3.987, -7.02], [-4.011, 0.008, -7.018], [-8.018, -4.042, -6.998], [-8.043, -8.057, -6.983], [-3.999, -8.009, -6.981], [-4.0, -11.997, -6.943], [-10.031, -8.029, -5.684], [-2.004, -4.021, -5.713], [-6.021, -8.026, -5.707], [-6.005, -4.007, -5.716], [-10.005, -12.028, -5.691], [-6.029, -12.032, -5.7], [-10.03, -10.03, -4.14], [-2.006, -6.018, -4.14], [-6.018, -10.03, -4.14], [-6.018, -6.018, -4.14], [-6.018, -2.006, -4.14], [-2.006, -2.006, -4.14], [-8.024, -10.03, -2.588], [-8.024, -6.018, -2.588], [-4.012, -10.03, -2.588], [-4.012, -6.018, -2.588], [-4.012, -2.006, -2.588], [-8.024, -2.006, -2.588], [-8.024, -8.024, -1.294], [-8.024, -4.012, -1.294], [-4.012, -8.024, -1.294], [-4.012, -4.012, -1.294], [-8.024, -12.035, -1.294], [0.0, 0.0, -1.294], [-10.03, -8.024, 0.0], [-2.006, -4.012, 0.0], [-6.018, -8.024, 0.0], [-6.018, -4.012, 0.0], [-10.03, -12.035, 0.0], [-6.018, -12.035, 0.0], [-10.03, -10.03, 1.552], [-2.006, -6.018, 1.552], [-6.018, -10.03, 1.552], [-6.018, -6.018, 1.552], [-6.018, -2.006, 1.552], [-2.006, -2.006, 1.552], [-8.024, -10.03, 3.104], [-8.024, -6.018, 3.104], [-4.012, -10.03, 3.104], [-4.012, -6.018, 3.104], [-4.012, -2.006, 3.104], [-8.024, -2.006, 3.104], [-8.024, -8.024, 4.398], [-8.024, -4.012, 4.398], [-4.012, -8.024, 4.398], [-4.012, -4.012, 4.398], [-8.024, -12.035, 4.398], [0.0, 0.0, 4.398], [-10.028, -8.041, 5.691], [-2.002, -4.018, 5.688], [-6.019, -8.025, 5.696], [-6.02, -4.019, 5.699], [-10.031, -12.047, 5.697], [-6.016, -12.032, 5.692], [-10.027, -6.03, 7.23], [-2.002, -2.007, 7.231], [-6.021, -10.028, 7.251], [-10.032, -10.043, 7.251], [-6.029, -6.023, 7.257], [-6.028, -2.014, 7.257], [-4.001, -2.028, 8.788], [-4.002, -6.018, 8.787], [-8.042, -6.046, 8.812], [-4.014, -10.016, 8.809], [-8.025, -10.066, 8.81], [-8.04, -2.005, 8.812], [-8.059, -4.027, 10.091], [-3.979, -4.024, 10.088], [-3.986, -0.046, 10.101], [-8.044, -8.065, 10.106], [-3.987, -8.0, 10.101], [-4.029, -12.019, 10.102], [-6.013, -4.033, 11.332], [-6.009, -8.026, 11.373], [-6.009, -0.027, 11.372], [-10.034, -8.049, 11.439], [-2.019, -4.03, 11.444], [-2.006, -0.007, 11.435], [-6.319, -2.052, 12.872], [-6.28, -6.008, 12.894], [-1.948, -2.019, 13.025], [-5.968, -9.994, 12.991], [-10.012, -10.1, 12.998], [-9.972, -6.039, 13.03], [-4.051, -11.015, 15.007], [-4.134, -1.711, 15.011], [-4.111, -6.375, 15.029], [-8.055, -9.097, 14.987], [-7.987, -2.485, 15.225], [-7.984, -5.592, 15.229], [-7.002, -11.39, 16.62], [-2.95, -4.031, 16.566], [-10.943, -8.762, 16.654], [-9.503, -6.421, 18.837], [-5.39, -4.038, 18.785], [-1.502, -1.659, 18.835], [-9.438, -11.116, 18.754], [-5.449, -8.834, 18.748], [-4.273, -11.186, 20.316], [-8.239, -8.815, 20.351], [-4.182, -6.441, 20.347], [-8.182, -4.012, 20.332], [-4.184, -1.67, 20.339], [-6.681, -6.4, 22.746], [-3.048, -3.689, 22.698], [-7.054, -1.882, 22.702], [-6.598, -11.139, 22.66], [-10.907, -8.89, 22.546], [-9.567, -11.377, 23.796], [-5.46, -8.797, 24.313], [-9.626, -6.344, 23.786], [-5.614, -3.995, 24.398], [-1.592, -1.529, 24.356]]}, "structure_relaxed_in_r2scan": {"lattice_angstrom": [[-8.024, 0.0, 0.0], [-4.012, -12.035, 0.0], [-1.843, 1.157, 39.509]], "species": ["Bi", "Bi", "Bi", "Bi", "Bi", "Bi", "Bi", "In", "Bi", "Bi", "In", "In", "In", "P", "P", "P", "P", "P", "P", "Al", "Al", "Al", "Al", "Al", "Al", "P", "P", "P", "P", "P", "P", "In", "In", "In", "In", "In", "In", "P", "P", "P", "P", "P", "P", "Al", "Al", "Al", "Al", "Al", "Al", "P", "P", "P", "P", "P", "P", "In", "In", "In", "In", "In", "In", "P", "P", "P", "P", "P", "P", "Al", "Al", "Al", "Al", "Al", "Al", "P", "P", "P", "P", "P", "P", "In", "In", "In", "In", "In", "In", "P", "P", "P", "P", "P", "P", "Al", "Al", "Al", "Al", "Al", "Al", "P", "P", "P", "P", "P", "P", "In", "In", "In", "In", "In", "In", "Bi", "Bi", "Bi", "Bi", "Bi", "Bi", "Bi", "Bi", "Bi", "Bi", "Bi", "Bi", "Bi", "Bi", "Bi", "Bi", "Bi", "Bi", "Bi", "Bi", "Bi", "Bi", "Bi", "Bi", "Bi", "Bi", "Bi", "Bi", "Bi"], "cartesian_positions_angstrom": [[-3.79, -0.719, -12.798], [-7.724, -7.607, -12.836], [-6.126, -10.205, -12.718], [-10.618, -7.916, -12.006], [-6.628, -0.107, -11.982], [-1.487, -3.735, -11.801], [-6.469, -4.198, -11.82], [-2.037, -5.937, -9.967], [-6.027, -6.557, -9.896], [-1.854, -1.396, -9.889], [-10.081, -10.02, -10.054], [-6.064, -2.052, -9.904], [-6.011, -9.922, -9.824], [-3.986, -1.992, -8.369], [-8.101, -10.031, -8.38], [-8.072, -6.076, -8.3], [-3.985, -5.999, -8.27], [-3.971, -10.017, -8.308], [-7.96, -1.988, -8.177], [-4.008, -3.984, -7.017], [-4.021, 0.018, -7.04], [-8.023, -4.047, -6.994], [-8.054, -8.073, -6.997], [-3.999, -8.03, -6.991], [-3.991, -11.987, -6.952], [-10.035, -8.028, -5.678], [-2.009, -4.02, -5.705], [-6.027, -8.028, -5.71], [-6.01, -4.005, -5.709], [-10.003, -12.028, -5.684], [-6.032, -12.029, -5.707], [-10.03, -10.03, -4.14], [-2.006, -6.018, -4.14], [-6.018, -10.03, -4.14], [-6.018, -6.018, -4.14], [-6.018, -2.006, -4.14], [-2.006, -2.006, -4.14], [-8.024, -10.03, -2.588], [-8.024, -6.018, -2.588], [-4.012, -10.03, -2.588], [-4.012, -6.018, -2.588], [-4.012, -2.006, -2.588], [-8.024, -2.006, -2.588], [-8.024, -8.024, -1.294], [-8.024, -4.012, -1.294], [-4.012, -8.024, -1.294], [-4.012, -4.012, -1.294], [-8.024, -12.035, -1.294], [0.0, 0.0, -1.294], [-10.03, -8.024, 0.0], [-2.006, -4.012, 0.0], [-6.018, -8.024, 0.0], [-6.018, -4.012, 0.0], [-10.03, -12.035, 0.0], [-6.018, -12.035, 0.0], [-10.03, -10.03, 1.552], [-2.006, -6.018, 1.552], [-6.018, -10.03, 1.552], [-6.018, -6.018, 1.552], [-6.018, -2.006, 1.552], [-2.006, -2.006, 1.552], [-8.024, -10.03, 3.104], [-8.024, -6.018, 3.104], [-4.012, -10.03, 3.104], [-4.012, -6.018, 3.104], [-4.012, -2.006, 3.104], [-8.024, -2.006, 3.104], [-8.024, -8.024, 4.398], [-8.024, -4.012, 4.398], [-4.012, -8.024, 4.398], [-4.012, -4.012, 4.398], [-8.024, -12.035, 4.398], [0.0, 0.0, 4.398], [-10.029, -8.041, 5.694], [-2.005, -4.015, 5.69], [-6.021, -8.02, 5.7], [-6.022, -4.015, 5.703], [-10.033, -12.046, 5.702], [-6.018, -12.026, 5.694], [-10.031, -6.029, 7.236], [-2.007, -2.003, 7.238], [-6.024, -10.022, 7.262], [-10.036, -10.044, 7.264], [-6.038, -6.019, 7.271], [-6.034, -2.014, 7.272], [-4.005, -2.012, 8.79], [-4.007, -6.019, 8.783], [-8.055, -6.039, 8.822], [-4.02, -10.022, 8.816], [-8.03, -10.048, 8.819], [-8.052, -2.01, 8.82], [-8.101, -4.027, 10.124], [-3.986, -4.018, 10.083], [-3.983, -0.028, 10.116], [-8.063, -8.05, 10.135], [-3.992, -8.001, 10.109], [-4.043, -12.029, 10.12], [-6.024, -4.024, 11.306], [-6.015, -8.004, 11.383], [-6.014, -0.014, 11.377], [-10.056, -8.024, 11.469], [-2.07, -4.024, 11.484], [-2.013, -0.018, 11.468], [-6.223, -2.052, 12.868], [-6.156, -5.97, 12.912], [-2.079, -2.022, 13.114], [-5.864, -9.984, 12.987], [-9.99, -10.084, 13.01], [-10.118, -6.026, 13.119], [-4.028, -11.056, 15.062], [-4.249, -1.672, 15.15], [-4.232, -6.47, 15.17], [-8.009, -9.052, 14.976], [-7.955, -2.488, 15.135], [-7.978, -5.571, 15.143], [-6.918, -11.358, 16.601], [-2.885, -4.069, 16.501], [-10.724, -8.831, 16.625], [-9.493, -6.392, 18.86], [-5.325, -4.062, 18.71], [-1.488, -1.672, 18.84], [-9.414, -11.105, 18.711], [-5.484, -8.812, 18.706], [-4.254, -11.175, 20.277], [-8.166, -8.836, 20.337], [-4.175, -6.458, 20.328], [-8.129, -4.039, 20.314], [-4.165, -1.689, 20.299], [-6.649, -6.374, 22.743], [-3.049, -3.633, 22.707], [-7.084, -1.922, 22.702], [-6.56, -11.089, 22.602], [-10.95, -8.932, 22.528], [-9.546, -11.43, 23.695], [-5.419, -8.784, 24.32], [-9.647, -6.344, 23.664], [-5.615, -4.013, 24.429], [-1.588, -1.459, 24.35]]}}, {"contact_face": "(11-20)", "contact_strains_percent": [2.2, -3.1], "area_angstrom2": 96.6, "formula": "Al24Bi36In30P48", "electron_barrier_eV": 1.18, "hole_barrier_eV": 1.05, "interface_energy_J_per_m2": 0.63, "rough_electron_barriers_at_the_semiconductors_upper_and_lower_faces_from_the_field_in_its_middle_eV": [1.32, 1.05], "k_mesh": [4, 2, 1], "largest_force_eV_per_angstrom": 0.082, "relaxation_settled": true, "thickest_mixed_layer_angstrom": 0.0, "contact_atoms": 36, "contact_atoms_over_3.6_angstrom_from_the_semiconductors": 24, "structure_from_the_learned_potential": {"lattice_angstrom": [[8.024, 0.0, 0.0], [0.0, 12.035, 0.0], [-2.326, -3.317, 39.718]], "species": ["Bi", "Bi", "Bi", "Bi", "Bi", "Bi", "Bi", "Bi", "Bi", "Bi", "Bi", "Bi", "In", "In", "In", "In", "In", "In", "P", "P", "P", "P", "P", "P", "Al", "Al", "Al", "Al", "Al", "Al", "P", "P", "P", "P", "P", "P", "In", "In", "In", "In", "In", "In", "P", "P", "P", "P", "P", "P", "Al", "Al", "Al", "Al", "Al", "Al", "P", "P", "P", "P", "P", "P", "In", "In", "In", "In", "In", "In", "P", "P", "P", "P", "P", "P", "Al", "Al", "Al", "Al", "Al", "Al", "P", "P", "P", "P", "P", "P", "In", "In", "In", "In", "In", "In", "P", "P", "P", "P", "P", "P", "Al", "Al", "Al", "Al", "Al", "Al", "P", "P", "P", "P", "P", "P", "In", "In", "In", "In", "In", "In", "Bi", "Bi", "Bi", "Bi", "Bi", "Bi", "Bi", "Bi", "Bi", "Bi", "Bi", "Bi", "Bi", "Bi", "Bi", "Bi", "Bi", "Bi", "Bi", "Bi", "Bi", "Bi", "Bi", "Bi"], "cartesian_positions_angstrom": [[2.348, 11.476, -14.993], [0.034, 1.39, -14.978], [5.444, 9.449, -15.138], [7.828, 7.566, -14.844], [5.193, 3.582, -14.789], [2.798, 5.444, -14.976], [2.413, 8.017, -12.036], [5.737, -0.051, -12.016], [1.501, 4.004, -12.049], [6.493, 4.1, -11.883], [5.443, 8.012, -11.983], [2.738, 0.036, -11.887], [1.995, 6.032, -9.908], [6.028, 1.932, -9.892], [2.101, 9.933, -9.868], [5.959, 10.01, -9.843], [2.026, 2.13, -9.856], [5.977, 6.149, -9.793], [0.022, 10.029, -8.372], [3.962, 5.992, -8.272], [4.039, 2.043, -8.292], [8.028, 1.982, -8.306], [0.009, 6.056, -8.301], [4.02, 10.032, -8.213], [8.038, 12.02, -7.015], [0.01, 8.05, -7.003], [-0.001, 4.016, -7.017], [4.004, 8.01, -6.967], [4.015, 0.026, -6.98], [4.015, 4.016, -6.965], [6.035, 0.001, -5.704], [6.032, 4.012, -5.695], [6.029, 8.022, -5.7], [2.006, 0.0, -5.695], [1.996, 4.009, -5.696], [1.999, 8.026, -5.686], [6.018, 10.03, -4.14], [6.018, 2.006, -4.14], [6.018, 6.018, -4.14], [2.006, 10.03, -4.14], [2.006, 2.006, -4.14], [2.006, 6.018, -4.14], [0.0, 10.03, -2.588], [0.0, 2.006, -2.588], [0.0, 6.018, -2.588], [4.012, 10.03, -2.588], [4.012, 2.006, -2.588], [4.012, 6.018, -2.588], [0.0, 0.0, -1.294], [0.0, 4.012, -1.294], [0.0, 8.024, -1.294], [4.012, 12.035, -1.294], [4.012, 4.012, -1.294], [4.012, 8.024, -1.294], [6.018, 0.0, 0.0], [6.018, 4.012, 0.0], [6.018, 8.024, 0.0], [2.006, 0.0, 0.0], [2.006, 4.012, 0.0], [2.006, 8.024, 0.0], [6.018, 10.03, 1.552], [6.018, 2.006, 1.552], [6.018, 6.018, 1.552], [2.006, 10.03, 1.552], [2.006, 2.006, 1.552], [2.006, 6.018, 1.552], [0.0, 10.03, 3.104], [0.0, 2.006, 3.104], [0.0, 6.018, 3.104], [4.012, 10.03, 3.104], [4.012, 2.006, 3.104], [4.012, 6.018, 3.104], [0.0, 0.0, 4.398], [0.0, 4.012, 4.398], [0.0, 8.024, 4.398], [4.012, 12.035, 4.398], [4.012, 4.012, 4.398], [4.012, 8.024, 4.398], [6.022, 0.011, 5.688], [6.017, 4.008, 5.69], [6.017, 8.016, 5.696], [2.003, -0.01, 5.689], [2.007, 3.999, 5.69], [2.008, 8.008, 5.698], [6.028, 10.038, 7.231], [1.989, 1.994, 7.244], [2.008, 10.019, 7.247], [6.012, 2.013, 7.255], [6.011, 6.007, 7.256], [2.008, 5.997, 7.257], [3.996, 1.982, 8.794], [4.028, 10.051, 8.781], [0.0, 10.0, 8.793], [4.011, 5.988, 8.815], [8.018, 2.022, 8.809], [8.023, 5.99, 8.806], [8.024, 12.024, 10.057], [4.048, 8.044, 10.058], [3.98, 3.96, 10.115], [4.016, 12.033, 10.121], [8.001, 4.016, 10.154], [0.013, 7.988, 10.107], [2.05, 8.054, 11.327], [5.975, 3.946, 11.426], [1.97, 0.029, 11.386], [6.058, 11.984, 11.387], [6.032, 7.938, 11.395], [1.984, 4.053, 11.462], [1.996, 10.032, 12.917], [5.299, 5.958, 12.888], [6.04, 1.925, 12.996], [2.476, 6.118, 12.94], [6.08, 9.943, 12.932], [1.852, 2.025, 12.997], [3.936, 1.331, 15.006], [4.057, 10.351, 15.034], [0.075, 9.699, 15.118], [7.953, 2.312, 15.231], [6.869, 5.164, 15.324], [1.303, 6.893, 15.494], [4.498, 1.957, 18.175], [4.35, 8.242, 18.066], [1.908, 10.071, 18.273], [6.986, 0.219, 18.018], [7.162, 5.945, 18.337], [1.641, 4.221, 18.089], [5.543, 4.207, 20.253], [8.403, 8.443, 20.345], [2.952, 0.23, 20.225], [5.85, 10.097, 20.041], [8.499, 2.03, 20.028], [3.133, 6.085, 20.042], [1.578, 4.236, 22.678], [4.262, 8.369, 22.678], [6.943, 0.246, 22.828], [1.673, 9.976, 22.817], [4.432, 2.015, 22.952], [6.981, 5.789, 22.695]]}, "structure_relaxed_in_r2scan": {"lattice_angstrom": [[8.024, 0.0, 0.0], [0.0, 12.035, 0.0], [-2.349, -3.342, 39.715]], "species": ["Bi", "Bi", "Bi", "Bi", "Bi", "Bi", "Bi", "Bi", "Bi", "Bi", "Bi", "Bi", "In", "In", "In", "In", "In", "In", "P", "P", "P", "P", "P", "P", "Al", "Al", "Al", "Al", "Al", "Al", "P", "P", "P", "P", "P", "P", "In", "In", "In", "In", "In", "In", "P", "P", "P", "P", "P", "P", "Al", "Al", "Al", "Al", "Al", "Al", "P", "P", "P", "P", "P", "P", "In", "In", "In", "In", "In", "In", "P", "P", "P", "P", "P", "P", "Al", "Al", "Al", "Al", "Al", "Al", "P", "P", "P", "P", "P", "P", "In", "In", "In", "In", "In", "In", "P", "P", "P", "P", "P", "P", "Al", "Al", "Al", "Al", "Al", "Al", "P", "P", "P", "P", "P", "P", "In", "In", "In", "In", "In", "In", "Bi", "Bi", "Bi", "Bi", "Bi", "Bi", "Bi", "Bi", "Bi", "Bi", "Bi", "Bi", "Bi", "Bi", "Bi", "Bi", "Bi", "Bi", "Bi", "Bi", "Bi", "Bi", "Bi", "Bi"], "cartesian_positions_angstrom": [[2.306, 11.405, -15.012], [0.059, 1.422, -14.999], [5.46, 9.474, -15.164], [7.782, 7.5, -14.848], [5.137, 3.522, -14.792], [2.822, 5.495, -15.006], [2.431, 8.022, -12.049], [5.718, -0.043, -12.024], [1.487, 3.965, -12.042], [6.51, 4.136, -11.877], [5.424, 7.972, -11.997], [2.745, 0.086, -11.908], [1.994, 6.013, -9.937], [6.034, 1.977, -9.907], [2.105, 9.993, -9.893], [5.955, 9.989, -9.865], [2.014, 2.144, -9.814], [5.992, 6.141, -9.755], [0.022, 10.026, -8.395], [3.951, 5.99, -8.282], [4.047, 2.034, -8.298], [8.013, 1.98, -8.299], [0.03, 6.05, -8.298], [4.02, 10.026, -8.236], [8.033, 12.009, -7.018], [0.014, 8.051, -7.01], [-0.002, 4.012, -7.009], [4.004, 8.008, -6.976], [4.014, 0.016, -6.988], [4.017, 4.009, -6.969], [6.03, -0.002, -5.703], [6.028, 4.015, -5.694], [6.028, 8.023, -5.704], [2.004, -0.001, -5.7], [1.999, 4.009, -5.695], [2.0, 8.028, -5.687], [6.018, 10.03, -4.14], [6.018, 2.006, -4.14], [6.018, 6.018, -4.14], [2.006, 10.03, -4.14], [2.006, 2.006, -4.14], [2.006, 6.018, -4.14], [0.0, 10.03, -2.588], [0.0, 2.006, -2.588], [0.0, 6.018, -2.588], [4.012, 10.03, -2.588], [4.012, 2.006, -2.588], [4.012, 6.018, -2.588], [0.0, 0.0, -1.294], [0.0, 4.012, -1.294], [0.0, 8.024, -1.294], [4.012, 12.035, -1.294], [4.012, 4.012, -1.294], [4.012, 8.024, -1.294], [6.018, 0.0, 0.0], [6.018, 4.012, 0.0], [6.018, 8.024, 0.0], [2.006, 0.0, 0.0], [2.006, 4.012, 0.0], [2.006, 8.024, 0.0], [6.018, 10.03, 1.552], [6.018, 2.006, 1.552], [6.018, 6.018, 1.552], [2.006, 10.03, 1.552], [2.006, 2.006, 1.552], [2.006, 6.018, 1.552], [0.0, 10.03, 3.104], [0.0, 2.006, 3.104], [0.0, 6.018, 3.104], [4.012, 10.03, 3.104], [4.012, 2.006, 3.104], [4.012, 6.018, 3.104], [0.0, 0.0, 4.398], [0.0, 4.012, 4.398], [0.0, 8.024, 4.398], [4.012, 12.035, 4.398], [4.012, 4.012, 4.398], [4.012, 8.024, 4.398], [6.02, 0.013, 5.695], [6.017, 4.015, 5.698], [6.016, 8.022, 5.699], [2.003, -0.005, 5.696], [2.006, 4.007, 5.697], [2.007, 8.014, 5.702], [6.03, 10.04, 7.24], [1.988, 1.999, 7.252], [2.01, 10.023, 7.252], [6.015, 2.015, 7.262], [6.01, 6.015, 7.261], [2.009, 6.005, 7.263], [3.995, 1.99, 8.8], [4.027, 10.057, 8.791], [0.002, 10.013, 8.8], [4.01, 6.005, 8.822], [8.017, 2.023, 8.822], [8.02, 6.005, 8.811], [8.022, 12.027, 10.079], [4.041, 8.056, 10.078], [3.98, 3.973, 10.116], [4.014, 12.041, 10.13], [7.992, 4.027, 10.155], [0.02, 8.004, 10.116], [2.046, 8.075, 11.368], [5.969, 3.955, 11.44], [1.976, 0.038, 11.415], [6.05, 11.988, 11.415], [6.036, 7.956, 11.408], [1.982, 4.076, 11.458], [2.015, 10.057, 12.969], [5.302, 5.974, 12.879], [6.019, 1.934, 13.014], [2.469, 6.122, 12.959], [6.082, 9.95, 12.957], [1.829, 2.06, 12.976], [3.89, 1.329, 15.018], [4.087, 10.403, 15.105], [0.066, 9.693, 15.154], [7.959, 2.343, 15.215], [6.839, 5.167, 15.333], [1.292, 6.905, 15.515], [4.536, 1.971, 18.143], [4.369, 8.236, 18.042], [1.963, 10.103, 18.199], [6.99, 0.193, 17.957], [7.198, 5.943, 18.342], [1.648, 4.223, 18.062], [5.549, 4.232, 20.217], [8.455, 8.509, 20.288], [2.991, 0.275, 20.156], [5.892, 10.115, 20.001], [8.528, 2.019, 19.97], [3.153, 6.105, 20.011], [1.567, 4.231, 22.637], [4.288, 8.34, 22.65], [6.938, 0.249, 22.806], [1.652, 9.864, 22.893], [4.361, 1.904, 22.985], [6.915, 5.7, 22.72]]}}, {"contact_face": "(10-11)", "contact_strains_percent": [5.0, -6.5], "area_angstrom2": 96.6, "formula": "Al24Bi33In30P48", "electron_barrier_eV": 1.22, "hole_barrier_eV": 1.01, "interface_energy_J_per_m2": 0.62, "k_mesh": [4, 4, 1], "largest_force_eV_per_angstrom": 0.06, "relaxation_settled": true, "thickest_mixed_layer_angstrom": 0.0, "contact_atoms": 33, "contact_atoms_over_3.6_angstrom_from_the_semiconductors": 21, "structure_from_the_learned_potential": {"lattice_angstrom": [[4.012, 8.024, 0.0], [-8.024, 8.024, 0.0], [-2.737, 4.521, 38.019]], "species": ["Bi", "Bi", "Bi", "Bi", "Bi", "Bi", "In", "In", "In", "In", "In", "In", "P", "P", "P", "P", "P", "P", "Al", "Al", "Al", "Al", "Al", "Al", "P", "P", "P", "P", "P", "P", "In", "In", "In", "In", "In", "In", "P", "P", "P", "P", "P", "P", "Al", "Al", "Al", "Al", "Al", "Al", "P", "P", "P", "P", "P", "P", "In", "In", "In", "In", "In", "In", "P", "P", "P", "P", "P", "P", "Al", "Al", "Al", "Al", "Al", "Al", "P", "P", "P", "P", "P", "P", "In", "In", "In", "In", "In", "In", "P", "P", "P", "P", "P", "P", "Al", "Al", "Al", "Al", "Al", "Al", "P", "P", "P", "P", "P", "P", "In", "In", "In", "In", "In", "In", "Bi", "Bi", "Bi", "Bi", "Bi", "Bi", "Bi", "Bi", "Bi", "Bi", "Bi", "Bi", "Bi", "Bi", "Bi", "Bi", "Bi", "Bi", "Bi", "Bi", "Bi", "Bi", "Bi", "Bi", "Bi", "Bi", "Bi"], "cartesian_positions_angstrom": [[2.632, 8.223, -12.01], [-1.841, 4.484, -12.122], [-5.468, 11.97, -11.95], [-5.699, 7.845, -11.958], [-2.41, 11.813, -11.914], [-2.577, 7.963, -11.984], [2.067, 6.105, -10.006], [-2.045, 2.248, -10.038], [-5.971, 9.933, -9.885], [-2.019, 13.896, -9.825], [-2.076, 9.914, -9.723], [-2.037, 6.193, -9.668], [-0.028, 2.049, -8.395], [0.042, 10.036, -8.34], [-4.039, 14.062, -8.291], [0.096, 6.048, -8.338], [-4.07, 10.006, -8.19], [-4.068, 5.986, -8.203], [-0.013, 0.044, -7.044], [0.027, 4.017, -7.042], [0.051, 8.038, -7.013], [-4.032, 12.06, -6.979], [0.007, 12.0, -6.963], [-4.04, 8.012, -6.925], [-2.012, 12.029, -5.69], [-6.06, 8.028, -5.682], [1.992, 4.016, -5.689], [2.027, 8.033, -5.694], [-1.974, 4.007, -5.708], [-1.976, 8.018, -5.708], [-2.006, 10.03, -4.14], [-6.018, 6.018, -4.14], [-6.018, 10.03, -4.14], [2.006, 6.018, -4.14], [2.006, 10.03, -4.14], [-2.006, 6.018, -4.14], [0.0, 10.03, -2.588], [-4.012, 6.018, -2.588], [-4.012, 10.03, -2.588], [-4.012, 14.041, -2.588], [0.0, 2.006, -2.588], [0.0, 6.018, -2.588], [0.0, 12.035, -1.294], [-4.012, 8.024, -1.294], [-4.012, 12.035, -1.294], [0.0, 0.0, -1.294], [0.0, 4.012, -1.294], [0.0, 8.024, -1.294], [-2.006, 12.035, 0.0], [-6.018, 8.024, 0.0], [2.006, 4.012, 0.0], [2.006, 8.024, 0.0], [-2.006, 4.012, 0.0], [-2.006, 8.024, 0.0], [-2.006, 10.03, 1.552], [-6.018, 6.018, 1.552], [-6.018, 10.03, 1.552], [2.006, 6.018, 1.552], [2.006, 10.03, 1.552], [-2.006, 6.018, 1.552], [0.0, 10.03, 3.104], [-4.012, 6.018, 3.104], [-4.012, 10.03, 3.104], [-4.012, 14.041, 3.104], [0.0, 2.006, 3.104], [0.0, 6.018, 3.104], [0.0, 12.035, 4.398], [-4.012, 8.024, 4.398], [-4.012, 12.035, 4.398], [0.0, 0.0, 4.398], [0.0, 4.012, 4.398], [0.0, 8.024, 4.398], [-2.007, 12.034, 5.695], [-6.018, 8.018, 5.688], [2.006, 3.999, 5.695], [2.007, 8.023, 5.691], [-2.004, 4.006, 5.699], [-2.005, 8.009, 5.69], [-2.011, 10.019, 7.235], [2.002, 6.014, 7.236], [-1.998, 6.012, 7.258], [-2.003, 2.001, 7.255], [-6.025, 10.015, 7.251], [-2.018, 14.045, 7.249], [-0.012, 9.999, 8.792], [-4.018, 6.013, 8.795], [-4.01, 10.015, 8.795], [-4.028, 14.052, 8.803], [0.017, 6.006, 8.811], [0.002, 1.99, 8.818], [-4.008, 3.991, 10.062], [-4.024, 12.034, 10.071], [0.018, 8.007, 10.117], [-4.01, 8.015, 10.102], [0.026, 3.999, 10.112], [3.986, 8.017, 10.138], [-2.015, 12.031, 11.351], [-2.016, 3.974, 11.34], [-6.019, 8.008, 11.393], [-1.99, 7.984, 11.405], [-5.978, 12.034, 11.417], [1.979, 8.028, 11.476], [-2.093, 10.039, 12.911], [-2.078, 5.939, 12.934], [-6.038, 5.985, 12.946], [-5.995, 10.011, 12.979], [1.998, 5.992, 13.039], [1.956, 10.081, 13.023], [-3.945, 14.589, 15.06], [-3.937, 9.324, 15.002], [0.013, 2.496, 15.084], [-4.044, 5.566, 15.128], [-0.093, 5.538, 15.1], [-0.083, 10.548, 15.175], [-4.603, 11.942, 16.324], [-2.44, 7.249, 17.848], [-2.582, 11.752, 18.553], [-6.734, 8.802, 18.147], [1.54, 5.864, 18.318], [-2.376, 2.467, 17.981], [-3.603, 4.888, 19.415], [-4.082, 9.096, 19.624], [-3.775, 14.32, 19.829], [0.385, 3.352, 19.809], [0.123, 8.338, 19.594], [-5.199, 7.06, 22.187], [-5.411, 11.57, 22.022], [2.443, 8.349, 21.828], [-1.62, 5.141, 21.896], [-1.521, 10.425, 22.202], [-2.419, 12.79, 24.014], [-6.796, 9.253, 23.611], [1.175, 5.94, 23.286], [-2.737, 2.659, 23.457], [-2.477, 7.76, 23.664]]}, "structure_relaxed_in_r2scan": {"lattice_angstrom": [[4.012, 8.024, 0.0], [-8.024, 8.024, 0.0], [-2.732, 4.561, 38.044]], "species": ["Bi", "Bi", "Bi", "Bi", "Bi", "Bi", "In", "In", "In", "In", "In", "In", "P", "P", "P", "P", "P", "P", "Al", "Al", "Al", "Al", "Al", "Al", "P", "P", "P", "P", "P", "P", "In", "In", "In", "In", "In", "In", "P", "P", "P", "P", "P", "P", "Al", "Al", "Al", "Al", "Al", "Al", "P", "P", "P", "P", "P", "P", "In", "In", "In", "In", "In", "In", "P", "P", "P", "P", "P", "P", "Al", "Al", "Al", "Al", "Al", "Al", "P", "P", "P", "P", "P", "P", "In", "In", "In", "In", "In", "In", "P", "P", "P", "P", "P", "P", "Al", "Al", "Al", "Al", "Al", "Al", "P", "P", "P", "P", "P", "P", "In", "In", "In", "In", "In", "In", "Bi", "Bi", "Bi", "Bi", "Bi", "Bi", "Bi", "Bi", "Bi", "Bi", "Bi", "Bi", "Bi", "Bi", "Bi", "Bi", "Bi", "Bi", "Bi", "Bi", "Bi", "Bi", "Bi", "Bi", "Bi", "Bi", "Bi"], "cartesian_positions_angstrom": [[2.66, 8.186, -12.008], [-1.836, 4.465, -12.158], [-5.474, 11.971, -11.97], [-5.706, 7.868, -11.942], [-2.421, 11.844, -11.922], [-2.585, 7.949, -11.984], [2.062, 6.09, -9.99], [-2.047, 2.244, -10.053], [-5.977, 9.952, -9.854], [-2.029, 13.914, -9.793], [-2.079, 9.921, -9.737], [-2.027, 6.107, -9.69], [-0.042, 2.049, -8.392], [0.04, 10.03, -8.357], [-4.048, 14.064, -8.276], [0.09, 6.042, -8.335], [-4.06, 10.008, -8.188], [-4.056, 5.987, -8.21], [-0.016, 0.047, -7.033], [0.023, 4.014, -7.034], [0.045, 8.036, -7.017], [-4.028, 12.059, -6.97], [0.004, 11.993, -6.969], [-4.032, 8.008, -6.924], [-2.009, 12.03, -5.689], [-6.056, 8.029, -5.683], [1.993, 4.016, -5.686], [2.019, 8.033, -5.693], [-1.982, 4.007, -5.709], [-1.976, 8.02, -5.708], [-2.006, 10.03, -4.14], [-6.018, 6.018, -4.14], [-6.018, 10.03, -4.14], [2.006, 6.018, -4.14], [2.006, 10.03, -4.14], [-2.006, 6.018, -4.14], [0.0, 10.03, -2.588], [-4.012, 6.018, -2.588], [-4.012, 10.03, -2.588], [-4.012, 14.041, -2.588], [0.0, 2.006, -2.588], [0.0, 6.018, -2.588], [0.0, 12.035, -1.294], [-4.012, 8.024, -1.294], [-4.012, 12.035, -1.294], [0.0, 0.0, -1.294], [0.0, 4.012, -1.294], [0.0, 8.024, -1.294], [-2.006, 12.035, 0.0], [-6.018, 8.024, 0.0], [2.006, 4.012, 0.0], [2.006, 8.024, 0.0], [-2.006, 4.012, 0.0], [-2.006, 8.024, 0.0], [-2.006, 10.03, 1.552], [-6.018, 6.018, 1.552], [-6.018, 10.03, 1.552], [2.006, 6.018, 1.552], [2.006, 10.03, 1.552], [-2.006, 6.018, 1.552], [0.0, 10.03, 3.104], [-4.012, 6.018, 3.104], [-4.012, 10.03, 3.104], [-4.012, 14.041, 3.104], [0.0, 2.006, 3.104], [0.0, 6.018, 3.104], [0.0, 12.035, 4.398], [-4.012, 8.024, 4.398], [-4.012, 12.035, 4.398], [0.0, 0.0, 4.398], [0.0, 4.012, 4.398], [0.0, 8.024, 4.398], [-2.009, 12.036, 5.697], [-6.019, 8.02, 5.691], [2.004, 4.003, 5.697], [2.006, 8.023, 5.695], [-2.005, 4.007, 5.7], [-2.007, 8.01, 5.694], [-2.018, 10.02, 7.237], [2.001, 6.013, 7.243], [-2.001, 6.01, 7.26], [-2.002, 2.001, 7.258], [-6.028, 10.017, 7.252], [-2.023, 14.044, 7.251], [-0.016, 10.0, 8.787], [-4.024, 6.008, 8.794], [-4.019, 10.024, 8.799], [-4.03, 14.054, 8.81], [0.01, 5.999, 8.815], [0.001, 1.983, 8.821], [-4.02, 3.985, 10.066], [-4.034, 12.039, 10.084], [0.015, 8.008, 10.108], [-4.032, 8.014, 10.092], [0.026, 3.988, 10.117], [3.977, 8.015, 10.153], [-2.02, 12.035, 11.369], [-2.022, 3.952, 11.344], [-6.024, 7.999, 11.409], [-2.006, 7.992, 11.383], [-5.991, 12.046, 11.436], [1.963, 8.04, 11.489], [-2.145, 10.031, 12.89], [-2.072, 5.946, 12.879], [-5.997, 5.98, 12.975], [-5.996, 10.015, 12.977], [1.941, 6.01, 13.056], [1.9, 10.08, 13.057], [-3.966, 14.587, 15.024], [-3.934, 9.282, 15.012], [0.009, 2.51, 15.083], [-3.983, 5.556, 15.119], [-0.18, 5.588, 15.125], [-0.154, 10.52, 15.239], [-4.684, 11.928, 16.313], [-2.317, 7.366, 17.887], [-2.592, 11.702, 18.443], [-6.705, 8.809, 18.086], [1.591, 5.897, 18.36], [-2.323, 2.556, 18.001], [-3.525, 5.003, 19.418], [-4.064, 9.192, 19.598], [-3.7, 14.312, 19.792], [0.444, 3.317, 19.802], [0.137, 8.393, 19.597], [-5.174, 7.064, 22.237], [-5.373, 11.565, 22.024], [2.526, 8.323, 21.831], [-1.614, 5.091, 21.891], [-1.53, 10.382, 22.144], [-2.38, 12.783, 24.01], [-6.82, 9.295, 23.596], [1.218, 5.951, 23.262], [-2.781, 2.602, 23.449], [-2.47, 7.704, 23.604]]}}], "notes_on_the_results": {"notes": ["the search could add or remove atoms at the chemical potentials given, as if from a reservoir, and the interface energy includes what that gained; had the two crystals been their only source, with pure elements left over or the alloy's proportions shifted, the same cells would give 0.75 J/m², or less if those elements reacted in turn", "along (001) this ordered alloy is a stack of pure planes, and the search tried only three of each face's four endings, so which parent compound's layer meets the contact, and a surplus of up to a plane, may come from that limit or from only a slight preference"]}, "run_times": ["structure search with the learned potential PET-MAD, 5 runs (117 to 138 atoms): 371 to 845 s each on 16 vCPUs (AMD EPYC, Intel Xeon).", "r²SCAN relaxation in our DFT code, 4 runs (135 to 138 atoms): 146 to 169 s each on 16 vCPUs (AMD EPYC).", "r²SCAN single point in our DFT code (135 atoms): 397 s on 16 vCPUs (AMD EPYC).", "r²SCAN single point in our DFT code, 3 runs (135 to 138 atoms): 118 to 222 s each on 16 vCPUs (AMD EPYC)."]}